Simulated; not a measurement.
{"material": "amorphous SiO₂/largely crystalline HfO₂ with an oxide layer of 75% Sc and 25% Zr", "family": "dipole layers between amorphous silica and largely crystalline hafnia", "design": {"dopant": "Sc", "codopant": "Zr", "share": 25}, "added_cations_1e14_per_cm2": {"Sc": 5.44, "Zr": 1.81}, "method": "Learned potentials made this structure. NEP89 quenched the two films, and PET-MAD relaxed them, and then, with every mass set to 25 u, melted the middle of the stack at 5000 K, held it at 3200 K for 4.5 ps, cooled it to 1400 K in 9 ps and then to 100 K, and relaxed it. r²SCAN at 500 eV (PAW, Γ point, dipole correction) then relaxed it for up to 12 steps, towards 0.12 eV/Å. Atoms tagged 0 stayed where the potentials put them, and those tagged 2 moved as one body. The undoped stacks' and crystalline oxides' values were calculated beforehand in the DFT code, with the same PAW files. A threshold shift is the vacuum step of a blank, which is the same stack with a layer of HfO₂, less this stack's.", "check_against_measurements": "This method missed its check: for six elements, differences between mean shifts were 0.32 V off, where 0.25 was allowed and predicting no change gives 0.44. That supports a large change's direction, and not its size. The other quantities are unchecked. Measured with Sc alone, in other stacks: −0.05 V for a whole film of its oxide, with fixed charge taken out (Adachi et al., ECS Transactions 11(4), 157, 2007). No measured shift was compared for Zr.", "limits": "There is no silicon channel, gate metal or fixed charge, and the layer was put at the interface by hand. The potentials have no explicit long-range electrostatics. PET-MAD's energies favour large dipoles more than r²SCAN's do, so it probably exaggerates differences between layers. The slab's free faces can set its gap. The melt's height is fixed by an assumed volume for each oxide, which the added thickness mostly repeats.", "note": "This is one small glass. Its step scatters from glass to glass by 0.6 to 1.2 V, depending on the layer, so only the mean of many is a prediction. A state's shares are as the DFT code divides it among the atoms, and another division would give other shares.", "zero_of_the_shifts": "The blank only adds HfO₂ to HfO₂, which should shift nothing, yet its vacuum step lies 0.26 ± 0.05 V from that of the stack with no layer, for an unknown cause. So the zero of these shifts is unsure by about that much, and those from the blank were mostly more negative than the measured ones. This layer's mean shift is negative from the blank and positive from the stack with no layer, so the calculation doesn't show which way it moves a threshold.", "threshold_shift_of_all_cells_V": {"mean": -0.124, "standard_error": 0.065, "cells": 127, "mean_from_the_stack_with_no_layer": 0.14}, "r2SCAN": {"vacuum_step_hafnia_less_silica_eV": -1.936, "slab_gap_eV": 4.181, "highest_filled_state_shares": {"O": 0.94, "Si": 0.02, "Hf": 0.01, "Sc": 0.03, "Zr": 0.01}, "lowest_empty_state_shares": {"O": 0.36, "Si": 0.0, "Hf": 0.25, "Sc": 0.38, "Zr": 0.0}, "threshold_shift_V": -0.067, "largest_force_left_eV_per_angstrom": 0.089, "dopants": {"Sc": {"effective_coordination_number": 5.16, "oxygen_bond_angstrom": 2.102, "share_of_its_oxygens_on_Si": 0.4, "share_of_its_oxygens_on_Hf": 0.64}, "Zr": {"effective_coordination_number": 5.07, "oxygen_bond_angstrom": 2.066, "share_of_its_oxygens_on_Si": 0.36, "share_of_its_oxygens_on_Hf": 0.55}}, "Si_O_Si_bridges": 41, "oxygens_on_one_Si": 14, "O_O_bonds": 0}, "structure_from_the_learned_potentials": {"cell_angstrom": [10.5, 10.5, 30.0], "elements": "O O Si O Si Si Si O O O O Si O O O O O O O Si O Si O Si O Si Si O O Si O Si O O O O O Si O O Si O Si Si O O Si O O O O Si Si O O O Si O Si O O O O O O O O Si O Si Si O Hf O O Hf O Hf O O Hf O Hf O O O O O Hf Hf O O Hf O O O O Hf O O Hf O O O O O O O Hf Hf O O O O Hf O Hf O Hf Hf O O Hf Hf Hf O O Hf O O Hf O Hf O O O O Hf O Hf O O O O Sc O O O Sc Sc O O Zr O O Sc Sc Zr O O Sc O O O O", "tags": "011100011011011010010101011011011011110001000101111110110001100010011101221111111222212112211211212112111122122121222221122211212222211122112121111111111111111111111", "positions_angstrom": [[1.367, 3.552, 9.476], [0.701, 5.274, 11.291], [6.799, 4.975, 10.051], [1.838, 2.897, 16.185], [2.68, 0.043, 7.681], [1.785, 3.06, 7.979], [7.221, 2.867, 6.364], [3.236, 5.49, 10.384], [8.987, 9.89, 11.384], [1.906, 1.447, 7.913], [6.523, 9.502, 12.064], [5.998, 9.233, 13.57], [5.672, 4.278, 9.068], [9.978, 10.135, 14.443], [7.702, 2.144, 13.378], [3.459, 10.0, 9.027], [6.697, 1.151, 18.878], [0.466, 3.497, 7.054], [2.461, 7.602, 9.006], [3.783, 3.061, 12.814], [6.526, 1.433, 5.963], [3.057, 5.658, 13.997], [8.234, 2.994, 7.717], [7.461, 10.268, 10.972], [9.153, 5.465, 6.987], [4.32, 6.359, 11.259], [0.524, 2.701, 15.248], [6.089, 9.77, 7.197], [7.033, 1.327, 11.035], [6.905, 2.621, 12.041], [8.081, 5.749, 9.305], [10.49, 9.282, 11.313], [2.105, 10.417, 14.562], [5.876, 3.805, 6.577], [0.697, 1.998, 13.792], [0.156, 7.786, 11.93], [5.859, 6.052, 10.859], [1.984, 4.474, 10.681], [10.291, 7.312, 8.3], [7.688, 7.738, 7.775], [4.943, 3.433, 7.888], [8.45, 6.74, 20.768], [8.811, 6.591, 8.108], [9.366, 3.856, 6.834], [3.839, 0.305, 6.533], [3.917, 7.95, 11.089], [5.399, 0.698, 6.93], [2.688, 3.456, 11.71], [7.005, 4.784, 15.02], [4.133, 6.005, 12.821], [1.578, 6.087, 13.554], [0.313, 6.277, 12.527], [6.932, 3.924, 16.386], [5.242, 8.067, 8.987], [7.408, 3.896, 11.118], [3.438, 1.526, 13.078], [3.756, 8.474, 9.558], [8.5, 3.417, 5.445], [6.584, 8.789, 8.365], [4.506, 9.801, 13.83], [9.496, 5.945, 13.391], [1.533, 9.385, 7.384], [3.312, 3.668, 7.678], [7.314, 9.8, 9.414], [5.942, 7.697, 13.949], [0.505, 9.265, 9.777], [5.182, 1.82, 8.12], [0.767, 0.326, 13.716], [7.51, 2.406, 16.337], [3.6, 0.52, 14.309], [1.046, 8.33, 8.563], [0.889, 10.322, 12.187], [8.446, 9.59, 23.021], [4.948, 0.525, 24.548], [10.116, 1.266, 18.687], [1.296, 10.349, 18.979], [4.877, 6.757, 20.52], [5.025, 10.5, 19.087], [8.423, 9.254, 20.859], [6.689, 3.942, 19.151], [1.431, 5.367, 19.276], [10.194, 5.458, 22.739], [1.442, 4.338, 23.025], [3.196, 0.202, 22.736], [3.195, 5.449, 22.73], [5.209, 7.264, 17.014], [10.196, 0.207, 22.728], [10.144, 9.16, 18.88], [5.051, 5.282, 19.107], [6.696, 6.925, 24.121], [1.444, 0.524, 24.549], [10.294, 7.227, 15.986], [6.714, 7.869, 20.449], [1.442, 2.966, 24.499], [2.998, 6.658, 18.667], [3.537, 1.487, 18.451], [4.941, 2.967, 24.503], [9.056, 5.89, 15.323], [3.194, 2.923, 22.543], [6.778, 6.403, 18.963], [6.73, 2.474, 20.472], [8.443, 5.777, 24.555], [10.066, 1.595, 15.994], [1.49, 4.043, 20.84], [1.467, 6.738, 20.738], [3.168, 4.06, 18.716], [10.195, 8.18, 22.542], [6.695, 8.179, 22.538], [8.436, 5.273, 19.312], [10.196, 6.928, 24.127], [4.945, 5.776, 24.544], [4.882, 1.507, 20.635], [10.196, 2.931, 22.541], [8.564, 4.018, 20.901], [3.196, 6.922, 24.118], [3.195, 8.175, 22.534], [10.197, 1.674, 24.123], [6.697, 0.206, 22.731], [6.696, 1.672, 24.126], [3.244, 2.681, 20.349], [8.509, 1.488, 20.641], [8.447, 0.524, 24.549], [1.445, 9.589, 23.02], [3.196, 1.672, 24.127], [10.145, 7.882, 20.458], [4.791, 4.125, 20.812], [8.445, 8.219, 24.494], [3.179, 7.903, 20.466], [4.945, 8.217, 24.492], [8.447, 2.966, 24.496], [4.945, 4.334, 23.024], [6.696, 5.454, 22.733], [8.446, 4.341, 23.026], [10.252, 3.883, 18.867], [6.723, 9.102, 18.832], [8.206, 4.668, 17.221], [1.448, 8.218, 24.493], [4.947, 9.588, 23.02], [3.205, 9.307, 19.027], [10.241, 2.54, 20.439], [1.448, 5.776, 24.55], [1.376, 9.286, 20.812], [6.69, 2.927, 22.546], [10.195, 6.387, 18.949], [3.442, 8.223, 17.141], [5.36, 4.105, 16.921], [3.408, 4.019, 14.133], [6.898, 9.967, 14.756], [5.642, 6.336, 15.263], [9.348, 2.805, 17.338], [10.139, 4.036, 15.543], [4.861, 9.759, 17.121], [6.703, 8.852, 16.683], [3.507, 6.378, 15.351], [5.35, 3.092, 12.402], [8.428, 10.469, 19.119], [8.261, 0.974, 14.9], [3.663, 2.74, 16.866], [4.184, 1.4, 15.544], [7.586, 7.202, 15.942], [10.254, 9.125, 16.342], [5.013, 9.291, 20.843], [1.571, 9.52, 17.129], [1.557, 1.493, 20.346], [8.426, 9.968, 16.941]]}, "structure_after_r2SCAN": {"cell_angstrom": [10.5, 10.5, 30.0], "elements": "O O Si O Si Si Si O O O O Si O O O O O O O Si O Si O Si O Si Si O O Si O Si O O O O O Si O O Si O Si Si O O Si O O O O Si Si O O O Si O Si O O O O O O O O Si O Si Si O Hf O O Hf O Hf O O Hf O Hf O O O O O Hf Hf O O Hf O O O O Hf O O Hf O O O O O O O Hf Hf O O O O Hf O Hf O Hf Hf O O Hf Hf Hf O O Hf O O Hf O Hf O O O O Hf O Hf O O O O Sc O O O Sc Sc O O Zr O O Sc Sc Zr O O Sc O O O O", "tags": "011100011011011010010101011011011011110001000101111110110001100010011101221111111222212112211211212112111122122121222221122211212222211122112121111111111111111111111", "positions_angstrom": [[1.367, 3.552, 9.476], [0.775, 5.313, 11.241], [6.813, 4.971, 10.038], [1.939, 2.826, 16.127], [2.68, 0.043, 7.681], [1.785, 3.06, 7.979], [7.221, 2.867, 6.364], [3.287, 5.473, 10.326], [8.994, 9.84, 11.397], [1.906, 1.447, 7.913], [6.493, 9.505, 11.983], [6.025, 9.173, 13.483], [5.672, 4.278, 9.068], [10.048, 10.133, 14.294], [7.782, 2.126, 13.312], [3.459, 10.0, 9.027], [6.879, 0.998, 18.722], [0.466, 3.497, 7.054], [2.461, 7.602, 9.006], [3.849, 3.018, 12.755], [6.526, 1.433, 5.963], [3.111, 5.6, 13.966], [8.234, 2.994, 7.717], [7.49, 10.264, 10.949], [9.153, 5.465, 6.987], [4.346, 6.345, 11.224], [0.646, 2.679, 15.15], [6.089, 9.77, 7.197], [7.093, 1.328, 10.99], [6.968, 2.616, 11.992], [8.081, 5.749, 9.305], [10.516, 9.285, 11.306], [2.147, 10.412, 14.461], [5.876, 3.805, 6.577], [0.806, 2.02, 13.676], [0.266, 7.821, 11.97], [5.89, 6.055, 10.847], [2.032, 4.473, 10.648], [10.291, 7.312, 8.3], [7.688, 7.738, 7.775], [4.943, 3.433, 7.888], [8.627, 6.571, 20.611], [8.811, 6.591, 8.108], [9.366, 3.856, 6.834], [3.839, 0.305, 6.533], [3.919, 7.933, 11.084], [5.399, 0.698, 6.93], [2.742, 3.456, 11.679], [7.124, 4.688, 14.865], [4.159, 5.959, 12.78], [1.618, 6.01, 13.551], [0.387, 6.283, 12.491], [7.066, 3.839, 16.232], [5.242, 8.067, 8.987], [7.452, 3.896, 11.084], [3.538, 1.459, 12.955], [3.756, 8.474, 9.558], [8.5, 3.417, 5.445], [6.584, 8.789, 8.365], [4.516, 9.682, 13.778], [9.534, 5.921, 13.279], [1.533, 9.385, 7.384], [3.312, 3.668, 7.678], [7.314, 9.8, 9.414], [6.02, 7.63, 13.832], [0.505, 9.265, 9.777], [5.182, 1.82, 8.12], [0.836, 0.355, 13.6], [7.623, 2.316, 16.213], [3.658, 0.455, 14.196], [1.046, 8.33, 8.563], [0.941, 10.377, 12.073], [8.63, 9.374, 22.852], [5.132, 0.309, 24.379], [10.294, 1.123, 18.52], [1.481, 10.195, 18.824], [5.047, 6.586, 20.359], [5.196, 10.352, 18.932], [8.607, 9.075, 20.686], [6.874, 3.779, 18.988], [1.598, 5.21, 19.12], [10.378, 5.242, 22.57], [1.626, 4.122, 22.856], [3.38, -0.014, 22.567], [3.378, 5.233, 22.561], [5.38, 7.173, 16.879], [10.38, -0.009, 22.559], [10.327, 9.011, 18.69], [5.229, 5.126, 18.953], [6.88, 6.709, 23.952], [1.628, 0.308, 24.38], [10.411, 7.185, 15.838], [6.885, 7.707, 20.274], [1.626, 2.75, 24.33], [3.16, 6.516, 18.51], [3.733, 1.369, 18.301], [5.125, 2.751, 24.334], [9.178, 5.83, 15.216], [3.378, 2.707, 22.374], [6.945, 6.249, 18.808], [6.91, 2.31, 20.304], [8.627, 5.561, 24.386], [10.185, 1.545, 15.855], [1.661, 3.864, 20.672], [1.639, 6.559, 20.582], [3.345, 3.924, 18.571], [10.379, 7.964, 22.373], [6.879, 7.963, 22.369], [8.606, 5.123, 19.172], [10.38, 6.712, 23.958], [5.129, 5.56, 24.375], [5.061, 1.329, 20.486], [10.38, 2.715, 22.372], [8.735, 3.832, 20.739], [3.38, 6.706, 23.949], [3.379, 7.959, 22.365], [10.381, 1.458, 23.954], [6.881, -0.01, 22.562], [6.88, 1.456, 23.957], [3.431, 2.511, 20.186], [8.696, 1.316, 20.476], [8.63, 0.308, 24.38], [1.629, 9.373, 22.851], [3.38, 1.456, 23.958], [10.321, 7.72, 20.275], [4.984, 3.938, 20.652], [8.629, 8.003, 24.326], [3.352, 7.73, 20.29], [5.128, 8.001, 24.323], [8.631, 2.75, 24.328], [5.129, 4.118, 22.855], [6.88, 5.238, 22.564], [8.63, 4.125, 22.858], [10.398, 3.743, 18.713], [6.894, 8.954, 18.666], [8.338, 4.581, 17.065], [1.632, 8.002, 24.324], [5.131, 9.372, 22.851], [3.383, 9.164, 18.88], [10.427, 2.371, 20.266], [1.631, 5.56, 24.381], [1.549, 9.104, 20.646], [6.874, 2.711, 22.377], [10.366, 6.241, 18.788], [3.597, 8.085, 16.969], [5.502, 4.035, 16.782], [3.484, 3.958, 14.099], [6.958, 9.907, 14.634], [5.761, 6.236, 15.129], [9.445, 2.677, 17.225], [10.268, 4.004, 15.43], [5.008, 9.654, 16.964], [6.842, 8.761, 16.523], [3.59, 6.333, 15.307], [5.415, 3.075, 12.362], [8.604, 10.311, 18.959], [8.344, 0.902, 14.773], [3.792, 2.662, 16.736], [4.284, 1.324, 15.415], [7.688, 7.103, 15.779], [10.42, 9.081, 16.189], [5.196, 9.108, 20.679], [1.759, 9.408, 16.972], [1.745, 1.323, 20.181], [8.573, 9.886, 16.776]]}, "run_times": ["melt and quench of 2 cells with the learned potential PET-MAD, 64 runs (165 atoms): 1,986 to 4,777 s each on 4 vCPUs (AMD EPYC, Intel Xeon).", "r²SCAN relaxation, 128 runs (165 atoms): 116 to 967 s each on 16 vCPUs (AMD EPYC, Intel Xeon).", "HSE06 single point, 4 runs (165 atoms): 430 to 681 s each on 16 vCPUs (AMD EPYC)."]}